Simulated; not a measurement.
{"formula": "NaH5P2O6", "space_group": "Cc", "property": "electric field gradients and quadrupole couplings", "method": {"name": "r²SCAN", "program": "dft", "known_error": "In our tests on 74 crystals, 83 quadrupole couplings of various elements lay typically 10% from the measured ones, and within 25% four times in five, though small ones can be far off."}, "notes": ["The gradients are for atoms at rest. Vzz is the tensor's principal value of largest size. A coupling is the size of eQVzz/h, for the isotope's tabulated quadrupole moment Q (Stone, IAEA, INDC(NDS)-0833, 2021). A site's number counts its element's sites in the structure's order.", "Our tests had no ²H. Where water or a CH₃, NH₃ or NH₄ group turns, a measured coupling is an average, and can be far smaller.", "The remaining notes are on the crystal's structure and ground state.", "The gap in r²SCAN is typically 20 to 30% too narrow, by our tests."], "caution": "Some of these results are doubtful; see the notes after them.", "structure": {"cell": {"a": 10.233, "b": 5.887, "c": 9.473, "beta": 90.87}, "sites": [["Na", "4a", 0, 0.0253, 0], ["H", "4a", 0.0168, 0.33, 0.7182], ["H", "4a", 0.1657, 0.5068, 0.9435], ["H", "4a", 0.1743, 0.1444, 0.2662], ["H", "4a", 0.3325, 0.0121, 0.0474], ["H", "4a", 0.3427, 0.3218, 0.7622], ["P", "4a", 0.1728, 0.503, 0.0905], ["P", "4a", 0.3373, -0.0054, 0.401], ["O", "4a", 0.0687, 0.3092, 0.6288], ["O", "4a", 0.1309, 0.2715, 0.1417], ["O", "4a", 0.1928, 0.0428, 0.3543], ["O", "4a", 0.3091, 0.4213, 0.6335], ["O", "4a", 0.3735, 0.2534, 0.8613], ["O", "4a", 0.4321, 0.1703, 0.352]], "relaxed_in": "r²SCAN", "starting_structure": "a calculated one from the Materials Project"}, "values": {"sites": {"Na": {"Vzz_1e21_V_per_m2": 0.31, "asymmetry": 0.02, "Vzz_axis": "at 49° to its shortest bond (to O)", "isotope": "23Na", "quadrupole_coupling_size_MHz": 0.79, "highest_NQR_line_MHz": 0.395}, "H1": {"Vzz_1e21_V_per_m2": 2.35, "asymmetry": 0.11, "isotope": "2H", "quadrupole_coupling_size_MHz": 0.163, "highest_NQR_line_MHz": 0.126}, "H2": {"Vzz_1e21_V_per_m2": 1.76, "asymmetry": 0.02, "isotope": "2H", "quadrupole_coupling_size_MHz": 0.122, "highest_NQR_line_MHz": 0.092}, "H3": {"Vzz_1e21_V_per_m2": 1.72, "asymmetry": 0.13, "isotope": "2H", "quadrupole_coupling_size_MHz": 0.119, "highest_NQR_line_MHz": 0.093}, "H4": {"Vzz_1e21_V_per_m2": 1.79, "asymmetry": 0.02, "isotope": "2H", "quadrupole_coupling_size_MHz": 0.124, "highest_NQR_line_MHz": 0.093}, "H5": {"Vzz_1e21_V_per_m2": 1.35, "asymmetry": 0.13, "isotope": "2H", "quadrupole_coupling_size_MHz": 0.093, "highest_NQR_line_MHz": 0.073}, "P1": {"Vzz_1e21_V_per_m2": 4.25, "asymmetry": 0.29}, "P2": {"Vzz_1e21_V_per_m2": -4.15, "asymmetry": 0.93}, "O1": {"Vzz_1e21_V_per_m2": 11.3, "asymmetry": 0.81, "isotope": "17O", "quadrupole_coupling_size_MHz": 6.98, "highest_NQR_line_MHz": 1.9}, "O2": {"Vzz_1e21_V_per_m2": 8.11, "asymmetry": 0.33, "isotope": "17O", "quadrupole_coupling_size_MHz": 5.02, "highest_NQR_line_MHz": 1.48}, "O3": {"Vzz_1e21_V_per_m2": 10.9, "asymmetry": 0.73, "isotope": "17O", "quadrupole_coupling_size_MHz": 6.74, "highest_NQR_line_MHz": 1.86}, "O4": {"Vzz_1e21_V_per_m2": 8.11, "asymmetry": 0.44, "isotope": "17O", "quadrupole_coupling_size_MHz": 5.02, "highest_NQR_line_MHz": 1.45}, "O5": {"Vzz_1e21_V_per_m2": 10.4, "asymmetry": 0.74, "isotope": "17O", "quadrupole_coupling_size_MHz": 6.43, "highest_NQR_line_MHz": 1.78}, "O6": {"Vzz_1e21_V_per_m2": 7.78, "asymmetry": 0.31, "isotope": "17O", "quadrupole_coupling_size_MHz": 4.82, "highest_NQR_line_MHz": 1.42}}}, "ground_state": {"method": "r²SCAN", "program": "dft", "energy_above_hull_meV_per_atom": 7, "magnetic_order": "none"}, "notes_on_the_results": {"notes": ["Among the atoms of Na, Vzz lies along 2 different directions.", "Where the asymmetry is near 1, Vzz's sign and axis say little."]}, "run_times": {"this_property": ["r²SCAN single point with electric field gradients (28 atoms, 128 k-points): 5 s on 16 vCPUs (AMD EPYC)."]}}